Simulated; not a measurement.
{"formula": "In3AlSb4", "space_group": "P-43m", "property": "point defect", "of": {"defect": "Mg on Al's site"}, "method": {"name": "HSE06 supercell at one k-point, with the atoms held where r²SCAN+rVV10 left them after a search in PBEsol, and corrected for its size", "program": "VASP 6.6.1, with our DFT code for the band gap and the permittivities, and pydefect 0.10.1 for the correction", "known_error": "Only two deep acceptors' levels were checked, which were 0.06 and 0.13 eV deeper than measured."}, "notes": ["Charges from +1 to −1 were calculated, in a supercell of 48 atoms whose images lie 11.1 Å apart. There, at one mean-value k-point, away from Γ, VASP relaxed six defect structures with PBEsol, and then, with r²SCAN+rVV10, the best at each charge that the defect held. A relaxation stops, often at its first step in the second functional, once it is predicted to gain under 4 meV more in the first or 8 meV in the second, and that gain is counted. One that runs out of steps may have up to 50 meV left. The size correction (after Kumagai and Oba) uses a static permittivity of 15.2.", "Only the nearest neighbours are listed, so longer bonds may be left out.", "A shallow level's depth isn't the hybrid's own, since the model takes its mass and permittivity from the study in r²SCAN.", "The remaining notes are on the crystal's structure and ground state.", "Without spin–orbit coupling, a narrow gap in r²SCAN+rVV10 of a compound of Sb, Te, Hg or Tl can be too wide as well as too narrow.", "With spin–orbit coupling a gap in r²SCAN+rVV10 is usually too narrow, so it needn't be nearer the real one than the gap without."], "caution": "Some of these results are doubtful; see the notes after them.", "structure": {"cell": {"a": 6.427}, "sites": [["In", "3c", 0, 0.5, 0.5], ["Al", "1a", 0, 0, 0], ["Sb", "4e", 0.2415, 0.2415, 0.2415]], "relaxed_in": "r²SCAN+rVV10", "starting_structure": "an ordered model of a disordered alloy, made by putting other elements into a structure from the Materials Project or the Crystallography Open Database and relaxing it with the learned potential PET-OMat"}, "values": {"host_band_gap_eV": 0.84, "stable_charges": [0, -1], "transition_levels": [{"charges": "0/-1", "above_valence_band_eV": 0.02, "below_conduction_band_eV": 0.81, "kind": "shallow acceptor"}]}, "ground_state": {"method": "r²SCAN+rVV10", "program": "our DFT code", "energy_above_hull_meV_per_atom": 6, "magnetic_order": "none"}, "notes_on_the_results": {"notes": ["VASP then ran HSE06 on two of the defect's structures and on the perfect cell, with the atoms held. Those are the states that were stable in r²SCAN or might become so, and the hybrid hasn't tested any other charge. The valence-band top is the perfect cell's highest level, moved by r²SCAN's step from its k-point to the true top, and the gap of 0.8 eV is HSE06's by our DFT code. These values leave out spin–orbit coupling, which narrows the ground state's gap by 0.21 eV.", "As the Fermi level rises through the gap, the defect's charge goes from 0 to −1. (0/−1) is shallow: no deeper state of its hole was found, and a hydrogen-like model with a calculated band mass of 0.42 free-electron masses binds it by roughly 0.024 eV. No positive state was found to be stable in the gap.", "Counting from the valence-band top, the study from r²SCAN+rVV10's energies, in the same gap, has (0/−1) shallow, about 0.024 eV from the valence-band top by a hydrogen-like model.", "At a charge of −1, it has 4 Sb at 2.78 Å, where Al had 4 Sb at 2.69 Å.", "In HSE06 some of the charge is in a band at a charge of 0, so that state is left out.", "These further numbers aren't settled. A state at a charge of 0 isn't counted, since some of the charge is in a band. If it is counted, then by HSE06's own states, at 0 and −1, (0/−1) lies 0.29 eV inside the valence band. The energy of so spread a hole depends on the cell. At its one k-point, the perfect crystal's highest filled level lies 0.55 eV below the valence-band top, and the hole gains up to 0.08 eV by exchange with itself.", "The remaining notes are on the crystal's structure and ground state.", "Another structure of this formula, one built by analogy with a form of In₃GaSb₄, in space group I-42m, lies 5 meV per atom below the crystal."]}, "run_times": {"this_property": ["Our DFT code, r²SCAN single point, 2 runs (8 atoms): 11 s (32 k-points) and 18 s (128 k-points) on 4 vCPUs (Intel Xeon).", "Our DFT code, r²SCAN single point with band energies, 3 runs (8 atoms, 5×5×5 k-mesh): from 14 s (bands at 4 k-points) to 20 s (bands at 36 k-points) on 4 vCPUs (Intel Xeon), summing to 49 s.", "Our DFT code, HSE06 single point with band energies (8 atoms, 54 k-points, bands at 2 k-points): 29 s on 16 vCPUs (AMD EPYC).", "Our DFT code, r²SCAN DFPT Γ-point phonons, permittivity and Born charges with their ground state (8 atoms, 128 k-points, 128-point k-mesh for the density and further k-points of its own for the field's response): 39 s on 16 vCPUs (AMD EPYC).", "pydefect, finite-size charge corrections, 6 runs: 2 to 3 s each on 4 vCPUs (Intel Xeon), summing to 14 s.", "Its runs, timed or not, include those on the perfect crystal, and the semilocal search for the defect's structures."]}}